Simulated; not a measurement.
{"formula": "Na6VH8", "space_group": "Fm-3m", "property": "relaxed structure and formation energy", "method": {"name": "r²SCAN", "program": "dft", "known_error": "On compounds other than oxides and halides in our tests, it missed measured formation enthalpies by 0.06 eV per atom and volumes by 1.6% on average. Its competing phases and elements may have used any of our builds. Put on one zero, their energies agreed within 0.13 meV per atom in nine of ten, but about one magnetic run in fifty ended in another state."}, "notes": ["A learned potential took the relaxation's first steps, and DFT finished it. No distortion of lower symmetry was looked for, except any that an order of spins or orbitals brings, so the crystal may be unstable against one.", "The hull is built from a list of measured and predicted phases of these elements, in the same method. Most of those were relaxed by a learned potential and then loosely by DFT, which in a few left the potential's cell as it was.", "In our tests the cohesive energies of 22 transition metals missed by 0.4 eV per atom on average, and a compound carries its elements' errors in proportion.", "The formation energy leaves out zero-point energy, which matters with so much hydrogen.", "A label such as H1 counts that element's sites, in the structure's order.", "The formation energy is relative to bcc Na, bcc V and H₂ molecules.", "Our list of phases has no other structure of this formula, so none was compared.", "Its gap is called direct or indirect in the zone of the magnetic cell, which is twice as large as the crystal's primitive cell and folds its bands.", "r²SCAN can choose the wrong magnetic order, or give one to a crystal that really has none."], "caution": "Some of these results are doubtful; see the notes after them.", "structure": {"cell": {"a": 9.32}, "sites": [["Na", "24d", 0, 0.25, 0.25], ["V", "4a", 0, 0, 0], ["H", "8c", 0.25, 0.25, 0.25], ["H", "24e", 0.2042, 0, 0]], "relaxed_in": "r²SCAN", "before_relaxation": {"source": "a calculated one, made by putting other elements into a structure from the Materials Project or the Crystallography Open Database and relaxing it with the learned potential PET-OMat", "space_group": "Fm-3m", "cell": {"a": 9.398}, "sites": [["Na", "24d", 0, 0.25, 0.25], ["V", "4a", 0, 0, 0], ["H", "8c", 0.25, 0.25, 0.25], ["H", "24e", 0.2025, 0, 0]]}}, "values": {"formation_energy_eV_per_atom": -0.291, "energy_above_hull_meV_per_atom": 0, "cohesive_energy_eV_per_atom": 2.28, "band_gap_eV": 1.99, "gap_is_direct": true, "least_direct_gap_eV": 1.99, "density_g_per_cm3": 1.62, "volume_Å3_per_atom": 13.49, "magnetic_order": "antiferromagnetic", "kind_of_order_is_decided_in_this_method": true, "net_moment_μB_per_formula_unit": 0.0, "dimensions_of_bonding": 3, "is_polar": false, "nearest_neighbours_Å": {"V–H": 1.9, "Na–H": 2.33}, "neighbours": {"Na": "6 H (2 at 2.33 and 4 at 2.37 Å) [NaH₆ octahedron, angles 69 to 111°]", "V": "6 H at 1.90 Å [VH₆ octahedron]", "H1": "6 Na at 2.33 Å", "H2": "1 V at 1.90 Å and 4 Na at 2.37 Å"}, "shortest_distances_of_other_pairs_Å": {"Na–Na": 3.3, "Na–V": 3.3}, "lowest_mixture_of_other_formulas": [{"formula": "NaH", "space_group": "Fm-3m", "share_of_atoms": 0.8, "formation_energy_eV_per_atom": -0.288, "structure_is_from": "the Materials Project"}, {"formula": "VH2", "space_group": "I4/mmm", "share_of_atoms": 0.2, "formation_energy_eV_per_atom": -0.282, "structure_is_from": "the Materials Project"}], "energy_above_that_mixture_meV_per_atom": -4}, "notes_on_the_results": {"notes": ["Through its 6 H, Na shares edges with 8 Na and 2 V, and corners with 6 Na (Na–H–Na 159 to 180°). Through its 6 H, V shares edges with 12 Na.", "Without a U, the gap in r²SCAN of a compound with moments on an open d shell can be several times too narrow."]}, "run_times": {"relaxation_and_ground_state": ["r²SCAN single point, 6 runs: from 4 s (15 atoms, 4×4×4 k-mesh, light settings) to 12 s (15 atoms, 4×4×4 k-mesh, spin-polarised) on 4 vCPUs, summing to 51 s.", "r²SCAN single point (30 atoms, 108 k-points, spin-polarised): 8 s on 16 vCPUs (AMD EPYC).", "r²SCAN relaxation (15 atoms, 4×4×4 k-mesh, spin-polarised, 4 steps): 11 s on 4 vCPUs (AMD EPYC).", "r²SCAN single point with band energies, 2 runs (30 atoms, 108 k-points, spin-polarised): 11 s (bands at 11 k-points) and 16 s (bands at 42 k-points) on 16 vCPUs (AMD EPYC).", "Together these used 13 vCPU-minutes."]}}